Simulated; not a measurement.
{"formula": "PbMn(PO4)2", "space_group": "C2/m", "property": "effective masses", "method": {"name": "r²SCAN+U without spin–orbit coupling or phonons, as the bare bands' conductivity masses, averaged over each edge's carriers at 300 K", "program": "The DFT code and BoltzTraP2 26.3.1"}, "notes": ["A carrier's mass is the harmonic mean over directions.", "The distance to the next band is the least at one k-point, among the states within 0.1 eV of the edge.", "The masses are averaged over magnetic domains.", "The moments are held in their order, which a real crystal may have lost at 300 K. Another order, even of nearly the same energy, can halve or double a heavy mass.", "These masses can depend strongly on the U, and with the same U two codes differed by a quarter in one of our tests. Real carriers in such a crystal may hop as small polarons, which are left out.", "The remaining notes are on the crystal's structure and ground state.", "In our tests on oxides, the gap in r²SCAN with a U missed measured ones by 0.5 eV on average, and was about as often too wide as too narrow.", "r²SCAN+U can choose the wrong magnetic order, or give one to a crystal that really has none."], "caution": "Some of these results are doubtful; see the notes after them.", "values": {"electron_mass_mₑ": 5.1, "electron_masses_by_direction_mₑ": {"along [10−1]": 2.4, "along b": 6.5, "at 3° from [101]": 44}, "electron_density_of_states_mass_mₑ": 7.3, "effective_density_of_conduction_states_at_300_K_per_cm3": 4.9e+20, "distance_to_the_next_conduction_band_of_its_spin_eV": 0.22, "hole_mass_mₑ": 2.8, "hole_masses_by_direction_mₑ": {"along b": 1.6, "at 13° from [10−1]": 2.5, "at 9° from [101]": 22}, "hole_density_of_states_mass_mₑ": 4.6, "effective_density_of_valence_states_at_300_K_per_cm3": 2.4e+20, "distance_to_the_next_valence_band_of_its_spin_eV": 0.03}, "structure": {"cell": {"a": 7.904, "b": 5.127, "c": 7.376, "beta": 93.91}, "sites": [["Pb", "2a", 0, 0, 0], ["Mn", "2c", 0, 0, 0.5], ["P", "4i", 0.3672, 0, 0.7048], ["O", "4i", 0.2324, 0, 0.547], ["O", "4i", 0.309, 0, 0.8957], ["O", "8j", 0.0186, 0.2541, 0.3143]], "relaxed_in": "r²SCAN+U (U = 1.7 eV on Mn)", "starting_structure": "a calculated one, made by putting other elements into a structure from the Materials Project or the Crystallography Open Database and relaxing it with the learned potential PET-OMat"}, "ground_state": {"method": "r²SCAN+U", "program": "dft", "energy_above_hull_meV_per_atom": 0, "magnetic_order": "antiferromagnetic"}, "notes_on_the_results": {"notes": ["HSE06 puts a band edge in another valley, so the masses may differ from these.", "The magnetic cell is twice as large as the crystal's primitive cell. That folds the bands, so the next band can be the same one, brought from another wavevector."], "on_the_method": {"known_error": "We have no test on magnets or on bands as narrow as its electrons', whose masses depend strongly on the functional and the U, and whose real carriers often hop as small polarons."}}, "run_times": {"this_property": ["r²SCAN+U single point with band energies, 5 runs (24 atoms, 144 k-points, spin-polarised): from 19 s (bands at 28 k-points) to 2.2 min (bands at 320 k-points) on 16 vCPUs, summing to 5.5 min.", "BoltzTraP2, band interpolation and Boltzmann transport (24 atoms, 16 bands, 396 irreducible k-points): 19 s on 4 vCPUs (AMD EPYC).", "Together these used 89 vCPU-minutes."]}}